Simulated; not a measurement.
{"formula": "AlTi4N3", "space_group": "P6_3/mmc", "property": "the optical frequencies, with the atoms that move in each", "method": {"name": "lattice dynamics at Γ, starting from the crystal as relaxed in revPBE+D3", "program": "our DFT code", "run_in": "revPBE+D3", "as_run": ["Our DFT code calculated the vibrations at Γ by perturbation theory in revPBE+D3, for the relaxed crystal."], "in_general": "The harmonic frequencies at the zone centre of the primitive cell are calculated in the ground state's own method and magnetic order, for a metal or an insulator. They leave out the longitudinal shift, anharmonicity and the rest of the zone, so they can't show that a crystal is stable. Against 15 or more crystals' measurements, r²SCAN's and HSE06's highest frequency was typically 2 or 3% off, more if soft. Our DFT code gives the force constants, or VASP the forces on displaced atoms, from which our own scripts take them. The scripts impose the crystal's symmetry and the acoustic sum rule, and find the modes."}, "notes": ["Our DFT code calculated the vibrations at Γ by perturbation theory in revPBE+D3, for the relaxed crystal."], "structure": {"cell": {"a": 2.943, "c": 23.076}, "sites": [["Al", "2c", "1/3", "2/3", 0.25], ["Ti", "4e", 0, 0, 0.1555], ["Ti", "4f", "1/3", "2/3", 0.054], ["N", "2a", 0, 0, 0], ["N", "4f", "1/3", "2/3", 0.606]], "relaxed_in": "revPBE+D3", "starting_structure": "a measured one from the Crystallography Open Database"}, "values": {"lowest_optical_vibration_at_Γ_in_cm⁻¹": 73, "highest_vibration_at_Γ_without_the_longitudinal_shift_in_cm⁻¹": 642}, "notes_on_the_results": {"notes": ["Optical vibrations at Γ in cm⁻¹, each with the element that has the largest share of its kinetic energy: 73 (×2, 81% Ti), 103 (×2, 62% Ti), 110 (81% Ti), 151 (×2, 88% Ti), 158 (67% Ti), 171 (×2, 63% Al), 198 (×2, 62% Al), 224 (×2, 96% Ti), 232 (×2, 71% Ti), 234 (88% Ti), 250 (×2, 100% Ti), 251 (×2, 92% Ti), 290 (52% Ti), 358 (53% Al), 360 (95% Ti), 409 (51% Ti), 419 (100% Ti), 435 (78% Ti), 531 (×2, 89% N), 531 (×2, 89% N), 591 (83% N), 592 (83% N), 603 (88% N), 606 (87% N), 608 (×2, 88% N), 610 (×2, 88% N), 619 (×2, 88% N), 621 (×2, 88% N), 633 (93% N), 642 (93% N).", "Each element's frequency in cm⁻¹, if one of its atoms moved in every primitive cell, all in step, with the other atoms held, as a root mean square over sites and directions: Al 246, Ti 287 and N 562. That leaves out the forces between an atom and its own copies, the nearest 2.9 Å away, so an atom that moved alone could be far faster. The root mean square of all the frequencies at Γ, with the three acoustic ones as zero, is 409 cm⁻¹."]}, "run_times": {"this_calculation": ["Our DFT code, revPBE+D3 DFPT Γ-point phonons with their ground state (16 atoms, 867 k-points): 5.1 min on 16 vCPUs (Intel Xeon)."]}}